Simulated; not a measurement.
{"formula": "La4RuAl", "space_group": "C2/c", "property": "orbital make-up of the electronic states", "method": {"name": "r²SCAN, with Löwdin's projections of the states", "program": "our DFT code", "known_error": "In our tests on 61 crystals, our DFT code and VASP agreed within 0.05 eV on a centre and 1 point on a share nine times in ten, but another choice of orbitals often changes a share by 10 to 60% of itself, and typically moves a centre by 0.1 eV, or by 0.3 for an early metal's d and 0.7 for a metal's p."}, "notes": ["Our DFT code projects the states on free atoms' orbitals, made orthogonal by Löwdin's method, and our own script averages over energy, so counts and shares are approximate.", "A shell's centre is the mean energy of the middle 80% of its filled states, over all its element's atoms, and its marks are the means around their 10% and 90% points. Its count includes its share of the bonds, so a formally empty shell has one too.", "Energies are from the Fermi level, and states are counted down to −12 eV, or −17 for La 5d and Al 3p. A shell may have gaps between its marks, so its centre is a mean and needn't be a level. Weight in a distant band can pull a mark far out, and the centre too.", "Densities of states are of both spins, and are converged to about 5%, except beside narrow peaks and in dips. Those at the Fermi level are averaged over about 0.1 eV, so beside a steep edge they take in its tail.", "The rest of the states lies in shells that aren't named, such as most elements' outer s, or in no orbital, as between the atoms. Most metals' empty p shells aren't projected on, so their neighbours' counts and shares take in part of that weight.", "The d shell of La is wide enough to take in part of the neighbours' states, so its weight in the filled states and at the Fermi level can be too high.", "The f shell of La is empty in the free atom, so its count is mixed in from other states, and its weight in the filled states and at the Fermi level depends much on the projection."], "caution": "The crystal's structure or ground state is in some doubt; see the notes after the results.", "values": {"filled_shells": {"La 5d": {"electrons_per_atom": 2.2, "centre_eV": -1.5, "lower_mark_eV": -3.4, "upper_mark_eV": -0.2}, "La 4f": {"electrons_per_atom": 0.2, "centre_eV": -1.34, "lower_mark_eV": -2.7, "upper_mark_eV": -0.1}, "Ru 4d": {"electrons_per_atom": 7.3, "centre_eV": -2.21, "lower_mark_eV": -2.9, "upper_mark_eV": -1.2}, "Al 3p": {"electrons_per_atom": 2.1, "centre_eV": -1.21, "lower_mark_eV": -2.3, "upper_mark_eV": -0.4}}, "states_at_the_fermi_level_per_eV_per_atom": 1.11, "mean_states_per_eV_per_atom_in_ranges_from_the_fermi_level": {"−1.5 to 0 eV": 0.93, "−0.3 to 0 eV": 1.07, "0 to 0.3 eV": 1.02, "0 to 1.5 eV": 1.26}, "shares_at_the_fermi_level_percent": {"La 5d": 67, "Al 3p": 7, "Ru 4d": 7, "La 4f": 7, "the rest": 12}, "states_at_the_fermi_level_per_eV_per_atom_of_its_element": {"La 5d": 1.12, "La 4f": 0.11, "Ru 4d": 0.46, "Al 3p": 0.49}}, "structure": {"cell": {"a": 9.05, "b": 13.113, "c": 6.428, "beta": 107.53}, "sites": [["La", "8f", 0.1156, 0.1613, 0.0377], ["La", "8f", 0.2023, 0.4144, 0.4048], ["Ru", "4e", 0, 0.9989, 0.25], ["Al", "4e", 0, 0.6221, 0.25]], "relaxed_in": "r²SCAN", "starting_structure": "a calculated one from the Alexandria database"}, "ground_state": {"method": "r²SCAN", "program": "our DFT code", "energy_above_hull_meV_per_atom": 68, "magnetic_order": "ferromagnetic", "kind_of_order_is_decided_in_this_method": false}, "notes_on_the_results": {"notes": ["Within 1.5 eV of the Fermi level the density of states, per eV and atom and averaged over about 0.1 eV, is highest (1.79) at the upper end of that range. Within 1.5 eV of the Fermi level it is lowest (0.72) at −0.65 eV.", "The remaining notes are on the crystal's structure and ground state.", "The magnetic order is undecided, since the lowest states are too close to rank with confidence. DFT often gives a metal weak moments that the real one lacks, so this one's may not be real."]}, "run_times": {"this_property": ["Our DFT code, r²SCAN single point with density of states (12 atoms, 150 k-points, 891-point k-mesh for the density of states, spin-polarised): 3.3 min on 16 vCPUs (AMD EPYC)."]}}